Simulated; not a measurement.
{"formula": "Fe5Ni4", "space_group": "I4/mmm", "property": "Raman spectrum", "method": {"name": "harmonic modes at Γ, from force constants by displacements in r²SCAN", "program": "The DFT code, with our own scripts for the modes and their symmetries", "known_error": "In our tests on 8 metals, half of 23 measured Raman lines were met within 2.1%, but three were 13 to 15% off."}, "notes": ["The lines' areas aren't calculated.", "Scattering by magnons is left out.", "The k-points can move a metal's low modes far: in our tests a denser mesh raised one by half in one metal, and made a large imaginary one real in another.", "The remaining notes are on the crystal's structure and ground state.", "r²SCAN puts the magnetic metals Cr, Fe and Co too low in energy beside many of their compounds, so one that has been made can seem unstable, most of all where that element is among its competing phases.", "r²SCAN can give a metal moments that are too large, or that the real one lacks, and can choose the wrong order."], "caution": "Some of these results are doubtful; see the notes after them.", "values": {"lines_allowed_by_symmetry": 8, "strongest_line_cm-1": null, "strongest_line_percent_of_area": null, "strongest_line_efficiency_1e-9_per_cm_per_sr": null, "total_efficiency_1e-9_per_cm_per_sr": null, "lines": [{"frequency_cm-1": 184, "symmetry": "B1g", "kinetic_energy_and_motion": "Fe 58%, Ni 42%"}, {"frequency_cm-1": 196, "symmetry": "Eg", "kinetic_energy_and_motion": "Ni 63%, Fe 37%"}, {"frequency_cm-1": 199, "symmetry": "B2g", "kinetic_energy_and_motion": "Ni 81%, Fe 19%"}, {"frequency_cm-1": 241, "symmetry": "B1g", "kinetic_energy_and_motion": "Ni 58%, Fe 42%"}, {"frequency_cm-1": 252, "symmetry": "Eg", "kinetic_energy_and_motion": "Fe 63%, Ni 37%"}, {"frequency_cm-1": 265, "symmetry": "A1g", "kinetic_energy_and_motion": "Fe 74%, Ni 26%"}, {"frequency_cm-1": 268, "symmetry": "A1g", "kinetic_energy_and_motion": "Ni 74%, Fe 26%"}, {"frequency_cm-1": 282, "symmetry": "B2g", "kinetic_energy_and_motion": "Fe 81%, Ni 19%"}], "optical_modes_by_where_symmetry_allows_them": {"Raman": "2A1g + 2B1g + 2B2g + 2Eg", "infrared": "2A2u + 4Eu", "neither Raman nor infrared": "2A2g + B1u + B2u"}}, "structure": {"cell": {"a": 7.484, "c": 3.64}, "sites": [["Fe", "2a", 0, 0, 0], ["Fe", "8i", 0.3261, 0, 0], ["Ni", "8h", 0.3322, 0.3322, 0]], "relaxed_in": "r²SCAN", "starting_structure": "a calculated one from the Alexandria database"}, "ground_state": {"method": "r²SCAN", "program": "dft", "energy_above_hull_meV_per_atom": 43, "magnetic_order": "ferromagnetic"}, "notes_on_the_results": {"notes": ["In r²SCAN the crystal has no gap, so any laser would be in resonance.", "A separate calculation of its harmonic spectrum, by frozen waves, found no imaginary mode at its own wavevectors."]}, "run_times": {"this_property": ["r²SCAN finite-difference Γ-point phonons with their ground state (9 atoms, 1,029 k-points, spin-polarised): 9.5 min on 16 vCPUs (Intel Xeon)."]}}